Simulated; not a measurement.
{"formula": "Y(OH)3", "space_group": "P6_3/m", "property": "point defect", "of": {"defect": "interstitial Y"}, "method": {"name": "r²SCAN supercell at one k-point, searched from several starting structures in PBEsol, corrected for its size, and set against HSE06's band edges", "program": "VASP 6.6.1, with our DFT code for the band edges and the permittivity, and pydefect 0.10.1 for the correction"}, "notes": ["Charges from +3 to +1 were calculated, in a supercell of 84 atoms whose images lie 9.5 Å apart. There, at one mean-value k-point, away from Γ, VASP relaxed nine defect structures with PBEsol, and then, with r²SCAN, the best at each charge that the defect held. A relaxation stops, often at its first step in the second functional, once it is predicted to gain under 4 meV more in the first or 8 meV in the second, and that gain is counted. One that runs out of steps may have up to 50 meV left. The size correction (after Kumagai and Oba) uses a static permittivity of 7 to 43 by axis.", "Only its likeliest places were calculated, so a lower one may have been missed. Only the nearest neighbours are listed, so longer bonds may be left out.", "The remaining notes are on the crystal's structure and ground state.", "The gap in r²SCAN is typically 20 to 30% too narrow, by our tests."], "caution": "Some of these results are doubtful; see the notes after them.", "values": {"stable_charges": null, "transition_levels": null, "formation_energy_with_fermi_level_at_valence_band_top_eV": null, "formation_energy_with_fermi_level_in_mid_gap_eV": null}, "structure": {"cell": {"a": 6.28, "c": 3.532}, "sites": [["Y", "2c", "1/3", "2/3", 0.25], ["O", "6h", 0.396, 0.0846, 0.25], ["H", "6h", 0.2767, 0.1381, 0.25]], "relaxed_in": "r²SCAN", "starting_structure": "a measured one from the Crystallography Open Database"}, "ground_state": {"method": "r²SCAN", "program": "our DFT code", "energy_above_hull_meV_per_atom": 0, "magnetic_order": "none"}, "notes_on_the_results": {"notes": ["The band edges are HSE06's, by our DFT code, 5.6 eV apart. Aligned by the mean electrostatic potential, HSE06's valence-band top lies 0.82 eV below r²SCAN's, and its conduction-band bottom 0.39 eV above r²SCAN's, whose gap is 4.35 eV with the supercell's settings. Unless it is said below, a deep level stays put while those edges move, so its depth changes by that edge's shift.", "The defect's levels aren't settled, since at a charge of +3 and +1 a run didn't finish or didn't settle.", "The study goes on without counting those runs of the defect, so none of the numbers below is settled. As the Fermi level rises through the gap, the defect's charge goes from +3 to +1, then 0. (+3/+1) lies 2.88 eV above the valence-band top and 2.67 eV below the conduction-band bottom. It takes more than one electron at once (negative U), and there the charge +2 lies 1.28 eV higher. (+1/0) isn't settled: at a charge of 0, its electron might trap itself in so polar a crystal, and no distortion that would trap it was calculated. It isn't known whether the defect can turn negative.", "At a charge of +3, it has 6 O at 2.29 Å and 6 H at 2.36 to 2.40 Å, and 6 H atoms have moved 0.7 to 0.8 Å away from it. At a charge of +1, it has 6 O at 2.14 to 2.57 Å and 7 H at 2.27 to 2.59 Å, and one H atom has moved 2.5 Å off its site.", "Formation energy, not settled: 4.15 eV with the Fermi level in mid-gap (−4.18 eV at the valence-band top and 7.09 eV or less at the conduction-band bottom), under the conditions of growth that favour the defect most, with a chemical potential, counted from the element at 0 K, of −7.05 eV for Y, in equilibrium with H₂ gas at 1000 K and 1 bar and solid YO(OH) from the Materials Project. Under the conditions that favour it least, it costs 1.33 eV more. Where the energy is below zero, the defect would form until it had moved the Fermi level.", "At a charge of +3 and +1 at least one starting structure didn't settle, or rearranged the whole cell, and is left out.", "These further numbers aren't settled. With a calculated band mass of 0.6 free-electron masses, a hydrogen-like model would bind the electron at a charge of 0 by roughly 0.047 eV.", "The remaining notes are on the crystal's structure and ground state.", "Learned potentials relaxed some other structures of this formula and put them higher, and DFT didn't calculate them, so one may still be lower."], "on_the_method": {"known_error": "This sort of defect wasn't checked systematically, but donors' levels deeper than 0.1 eV were 0.4 eV from measured ones on average, and anion vacancies' 0.6 eV; formation energies were 0.5 eV off for Schottky and Frenkel pairs, nearly all in halides, and a like calculation of neutral oxygen vacancies was 0.8 eV off."}}, "run_times": {"this_property": ["Our DFT code, r²SCAN single point (14 atoms, 112 k-points): 4 s on 4 vCPUs (Intel Xeon).", "Our DFT code, HSE06 single point (14 atoms, 54 k-points): 5 s on 16 vCPUs (Intel Xeon).", "Our DFT code, r²SCAN single point with band energies (14 atoms, 200 k-points, bands at 4 k-points): 6 s on 4 vCPUs (Intel Xeon).", "Our DFT code, r²SCAN DFPT Γ-point phonons, permittivity and Born charges with their ground state (14 atoms, 112 k-points, further k-points of its own for the field's response): 14 s on 16 vCPUs (AMD EPYC).", "pydefect, finite-size charge corrections, 14 runs: 2 to 4 s each on 4 vCPUs (AMD EPYC), summing to 42 s.", "Its runs, timed or not, include those on the perfect crystal, and any on an element, but not those behind its hull of competing phases."]}}